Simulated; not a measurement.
{"formula": "KErSe2", "space_group": "R-3m", "property": "refractive index and optical absorption", "method": {"name": "r²SCAN+rVV10 by independent particles, moved to HSE06's gap, without excitons, local fields, phonons or spin–orbit coupling", "program": "our DFT code", "known_error": "We have no test with 4f electrons held in the core, and in our tests on 54 other crystals with direct gaps over 1.2 eV, it missed the refractive index measured below the gap by 3% on average."}, "notes": ["The 4f electrons of Er are held in the core, so every transition from or to them is missing, and the real crystal can absorb light below these onsets.", "The onsets share the error of HSE06's gap. In our tests on six semiconductors with 4f electrons in the core, HSE06's gap was narrower than the measured one, mostly an edge of absorption, by 0.35 eV on average and by up to 0.6.", "Coordinates of k are in the reciprocal axes of the conventional cell.", "The remaining notes are on the crystal's structure and ground state.", "Er is calculated as trivalent, with its 4f electrons held in the core, so their moment and levels are left out. Its PAW file is pslibrary's, regenerated with an added f projector that was set by agreement with VASP.", "The gap in r²SCAN+rVV10 is usually too narrow, but the 4f levels that are left out, above all Pr's and Tb's, can really lie inside a wide gap, and make the real one narrower still."], "values": {"refractive_index_at_long_wavelengths": 2.27, "electronic_permittivity": 5.13, "refractive_index_at_589_nm": 2.4, "refractive_index_at_589_nm_by_polarisation": {"across c": 2.45, "along c": 2.29}, "birefringence_at_long_wavelengths": 0.117, "birefringence_at_589_nm": 0.158, "abbe_number": 13, "onset_of_direct_absorption_at_1_per_μm_eV": 3.7, "onset_above_band_gap_eV": 0.95, "onset_of_direct_absorption_at_10_per_μm_eV": 3.76, "direct_absorption_at_589_nm_per_μm": 0, "efficiency_of_an_ideal_solar_cell_0.5_μm_thick_by_direct_absorption_percent": 0.4}, "structure": {"cell": {"a": 4.13, "c": 22.641}, "sites": [["K", "3a", 0, 0, 0], ["Er", "3b", 0, 0, 0.5], ["Se", "6c", 0, 0, 0.2353]], "relaxed_in": "r²SCAN+rVV10", "starting_structure": "a calculated one, made by putting other elements into a structure from the Materials Project or the Crystallography Open Database and relaxing it with the learned potential PET-OMat"}, "ground_state": {"method": "r²SCAN+rVV10", "program": "our DFT code", "energy_above_hull_meV_per_atom": 0, "magnetic_order_without_4f_moments": "none"}, "notes_on_the_results": {"notes": ["Every transition is moved up by 0.55 eV, which makes the least direct gap 3.70 eV, as in HSE06. The band gap in HSE06 is 2.74 eV, and without phonons nothing is absorbed between the two.", "The transition across r²SCAN+rVV10's least direct gap, at the zone-boundary point k = (0, 0.5, 1), is allowed: its Kane energy 2|p|²/m is 2.67 eV, as a mean over polarisations (4.0 across c and 0.00 along c). Another strong transition lies only 0.11 eV higher, and isn't counted.", "The polarisations' onsets lie close together: their spread, from where one reaches 1 per μm to where all do, is 0.04 eV.", "Up to 11 eV, the mean ε₂, smoothed by 0.1 eV, has peaks of 9.6 at 4.2 eV, 8.4 at 6.8 eV and 8.0 at 7.7 eV.", "Sunlight (AM1.5G) offers 3.6 mA/cm² above the band gap of 2.74 eV, of which a film 500 nm thick on a mirror, with no reflection at its front, absorbs 0.2 by direct transitions. With only the radiative loss of a perfect absorber with that gap, a film's efficiency would be 0.4%. With so indirect a gap a real film also absorbs with a phonon's help, as silicon does, and could be far more efficient."]}, "run_times": {"this_property": ["Our DFT code, HSE06 single point with band energies (4 atoms, 100 k-points, bands at 2 k-points): 15 s on 16 vCPUs (AMD EPYC).", "Our DFT code, r²SCAN+rVV10 single point with independent-particle optics (4 atoms, 196 k-points, 52 bands, k·p interpolation between the k-points): 33 s on 4 vCPUs (Intel Xeon).", "Our DFT code, r²SCAN+rVV10 single point with independent-particle optics (4 atoms, 196 k-points, 1 k-point for the optics, 15 empty bands): 17 s on 4 vCPUs (Intel Xeon).", "Together these used 7.3 vCPU-minutes."]}}